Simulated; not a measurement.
{"formula": "Mg3ZnTe4", "space_group": "P-43m", "property": "point defect", "of": {"defect": "Al on Zn's site"}, "method": {"name": "HSE06 supercell at one k-point, with the atoms held where r²SCAN+rVV10 left them after a search in PBEsol, and corrected for its size", "program": "VASP 6.6.1, with our DFT code for the band gap and the permittivities, and pydefect 0.10.1 for the correction", "known_error": "Twenty donors' levels were 0.13 eV from measured ones on average, but the eight deeper than 0.1 eV were 0.3 off and the worst 1.2."}, "notes": ["Only the nearest neighbours are listed, so longer bonds may be left out.", "The remaining notes are on the crystal's structure and ground state.", "The gap in r²SCAN+rVV10 is typically 20 to 30% too narrow, by our tests.", "With spin–orbit coupling a gap in r²SCAN+rVV10 is usually too narrow, so it needn't be nearer the real one than the gap without."], "caution": "Some of these results are doubtful; see the notes after them.", "structure": {"cell": {"a": 6.351}, "sites": [["Mg", "3c", 0, 0.5, 0.5], ["Zn", "1a", 0, 0, 0], ["Te", "4e", 0.242, 0.242, 0.242]], "relaxed_in": "r²SCAN+rVV10", "starting_structure": "a calculated one from the Alexandria database"}, "values": {"host_band_gap_eV": 2.82, "stable_charges": null, "transition_levels": [{"charges": "+1/-1", "above_valence_band_eV": null, "below_conduction_band_eV": null}]}, "ground_state": {"method": "r²SCAN+rVV10", "program": "our DFT code", "energy_above_hull_meV_per_atom": 15, "magnetic_order": "none"}, "notes_on_the_results": {"notes": ["Charges from +1 to −1 were calculated, in a supercell of 48 atoms whose images lie 11.0 Å apart. There, at one k-point, VASP relaxed ten defect structures with PBEsol, and then, with r²SCAN+rVV10, the best at each charge that the defect held. A relaxation stops, often at its first step in the second functional, once it is predicted to gain under 4 meV more in the first or 8 meV in the second, and that gain is counted. One that runs out of steps may have up to 50 meV left. The size correction (after Kumagai and Oba) uses a static permittivity of 8.0.", "VASP then ran HSE06 on four of the defect's structures and on the perfect cell, with the atoms held. Those are the states that were stable in r²SCAN or might become so, and the hybrid hasn't tested any other charge. The valence-band top is the perfect cell's highest level, moved by r²SCAN's step from its k-point to the true top, and the gap of 2.8 eV is HSE06's by our DFT code. These values leave out spin–orbit coupling, which narrows the ground state's gap by 0.26 eV.", "As the Fermi level rises through the gap, the defect's charge seems to go from +1 to −1. (+1/−1) isn't settled: at a charge of 0, the study in r²SCAN traps its electron, and the hybrid binds it less than that study does, and by under 0.6 eV if at all, on a structure from that study. Whatever that state's energy, the charges +1 and −1 cross 2.58 eV above the valence-band top and 0.25 eV below the conduction-band bottom, so the donor level is at least that deep. The charge of −1 may not be stable at all, since the state at a charge of 0 may lie lower.", "Counting from the valence-band top, the study from r²SCAN+rVV10's energies, in the same gap, has (+1/0) at 2.52 eV; (0/−1) unsettled at 2.57 eV. Not all of that study's levels are settled.", "At a charge of +1, it has 4 Te at 2.66 Å, where Zn had 4 Te at 2.66 Å. At a charge of −1, it has 3 Te at 2.80 Å and 3 Mg at 3.08 Å, where Zn had 4 Te at 2.66 Å, and lies 1.9 Å off the site.", "The study in r²SCAN traps an electron 0.30 eV from the conduction-band bottom, at a charge of 0. Methods can differ by half an eV or more on such a carrier, even on one structure.", "These further numbers aren't settled. A state at a charge of 0 isn't counted, since a carrier is bound less than in the study in r²SCAN. If it is counted, then by HSE06's own states, at +1, 0 and −1, the metastable (+1/0) lies 0.08 eV below the conduction-band bottom.", "HSE06 often makes so wide a gap too narrow, by a few tenths of an eV or, in the widest, by over 2 eV, so levels may lie further from one edge or both than is given, and one just inside the true gap may be missed."]}, "run_times": {"this_property": ["Our DFT code, r²SCAN single point, 2 runs (8 atoms): 4 s (32 k-points) and 30 s (256 k-points) on 4 vCPUs (Intel Xeon).", "Our DFT code, r²SCAN single point with band energies, 3 runs (8 atoms): from 7 s (32 k-points, bands at 4 k-points) to 11 s (32 k-points, bands at 19 k-points) on 4 vCPUs (Intel Xeon), summing to 25 s.", "Our DFT code, HSE06 single point (8 atoms, 32 k-points): 23 s on 16 vCPUs (Intel Xeon).", "Our DFT code, r²SCAN DFPT Γ-point phonons, permittivity and Born charges with their ground state (8 atoms, 54 k-points, 96-point k-mesh for the field's response in a reduced basis): 14 min on 4 vCPUs (Intel Xeon).", "pydefect, finite-size charge corrections, 16 runs: 2 to 4 s each on 4 vCPUs (Intel Xeon), summing to 35 s.", "Its runs, timed or not, include those on the perfect crystal, and the semilocal search for the defect's structures."]}}